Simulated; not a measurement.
{"formula": "Cr3Te4", "space_group": "C2/m", "property": "phonon spectrum", "method": {"name": "harmonic phonons by finite displacements in r²SCAN+rVV10", "program": "The DFT code for the forces and phonopy 4.13 for the interpolation, with our own scripts for the force constants and sums", "known_error": "In our tests on crystals that r²SCAN makes magnetic metals, the highest optical frequency at Γ, without any longitudinal shift, was typically 4% from the measured one and at worst 19% (12 crystals), but it gave a stable ferromagnet (hcp Co) a large imaginary mode in two programs."}, "notes": ["The force constants are from frozen waves at 14 distinct wavevectors, on a superlattice that is at least 15 Å across.", "The electrons are smeared by 0.15 eV, which weakens any anomaly that comes from the Fermi surface.", "The sums over the modes are given whether or not the crystal survives to each temperature, and leave out anharmonicity, thermal expansion, the electrons' part and the spins' part.", "The k-points can move a metal's low modes far: in our tests a denser mesh raised one by half in one metal, and made a large imaginary one real in another.", "An instability that the Fermi surface causes between the calculated wavevectors could be missed, as could a weak one to a uniform strain.", "The Debye temperature is that of a Debye spectrum with the same mean frequency, and can lie far from the usual one, which rests on the sound waves.", "The dispersion's lines are in the reciprocal axes of the conventional cell, and run from Γ up to the wave that doubles the primitive cell. A point with * is interpolated, which is least sure for the lowest branches, and can make a real mode imaginary.", "Wavevectors q are in the reciprocal axes of the conventional cell.", "The values leave out spin–orbit coupling.", "The remaining notes are on the crystal's structure and ground state.", "r²SCAN+rVV10 can give a metal moments that are too large, or that the real one lacks, and can choose the wrong order.", "r²SCAN's large moments on Cr made several metals' volumes over 5% too large in our tests."], "values": {"has_imaginary_modes": false, "highest_frequency_cm-1": 233, "optical_frequencies_at_gamma_cm-1": [76, 77, 90, 93, 103, 111, 118, 123, 134, 167, 169, 189, 197, 201, 204, 204, 219, 233], "frequencies_at_zone_boundary_cm-1": {"q = (1, 0, 1/2)": [41, 44, 63, 66, 76, 79, 91, 99, 109, 118, 121, 124, 175, 175, 187, 199, 199, 202, 208, 218, 226], "q = (1, 0, 0)": [46, 53, 69, 77, 77, 82, 86, 98, 104, 105, 110, 131, 177, 177, 189, 198, 200, 204, 212, 224, 227], "q = (0, 0, 1/2)": [49, 57, 59, 59, 80, 85, 89, 99, 112, 112, 113, 133, 173, 175, 185, 194, 200, 201, 216, 218, 227], "q = (1/2, 1/2, 0)": [68, 75, 77, 90, 91, 102, 102, 112, 112, 115, 120, 125, 173, 178, 180, 199, 202, 203, 212, 213, 214], "q = (1/2, 1/2, 1/2)": [69, 78, 80, 80, 90, 96, 101, 105, 111, 115, 122, 132, 173, 177, 181, 196, 197, 203, 210, 219, 225]}, "dispersion_cm-1": {"(ζ, 0, 0)": {"ζ = 0": [0, 0, 0, 76, 77, 90, 93, 103, 111, 118, 123, 134, 167, 169, 189, 197, 201, 204, 204, 219, 233], "ζ = 1/4*": [15, 16, 24, 78, 78, 89, 92, 101, 110, 115, 123, 133, 170, 171, 188, 197, 202, 204, 205, 219, 233], "ζ = 1/2": [29, 32, 45, 79, 83, 86, 90, 96, 108, 109, 121, 132, 174, 175, 186, 198, 203, 205, 208, 221, 231], "ζ = 3/4*": [41, 46, 62, 80, 81, 82, 87, 96, 105, 106, 115, 131, 176, 178, 187, 198, 202, 204, 210, 222, 229], "ζ = 1": [46, 53, 69, 77, 77, 82, 86, 98, 104, 105, 110, 131, 177, 177, 189, 198, 200, 204, 212, 224, 227]}, "(0, ζ, 0)": {"ζ = 0": [0, 0, 0, 76, 77, 90, 93, 103, 111, 118, 123, 134, 167, 169, 189, 197, 201, 204, 204, 219, 233], "ζ = 1/4*": [42, 52, 73, 85, 90, 95, 102, 110, 110, 113, 120, 121, 173, 179, 184, 198, 202, 210, 210, 213, 222], "ζ = 1/2": [67, 73, 82, 84, 93, 98, 104, 112, 114, 118, 120, 123, 174, 179, 179, 199, 201, 205, 212, 212, 214], "ζ = 3/4*": [54, 62, 64, 82, 86, 89, 92, 105, 109, 111, 126, 130, 171, 177, 182, 198, 204, 204, 210, 213, 215], "ζ = 1": [46, 53, 69, 77, 77, 82, 86, 98, 104, 105, 110, 131, 177, 177, 189, 198, 200, 204, 212, 224, 227]}, "(0, 0, ζ)": {"ζ = 0": [0, 0, 0, 76, 77, 90, 93, 103, 111, 118, 123, 134, 167, 169, 189, 197, 201, 204, 204, 219, 233], "ζ = 1/8*": [16, 16, 26, 77, 77, 89, 89, 106, 112, 114, 125, 134, 168, 170, 188, 198, 198, 204, 207, 219, 232], "ζ = 1/4*": [30, 31, 51, 74, 75, 85, 86, 107, 110, 112, 123, 133, 171, 171, 187, 196, 199, 203, 211, 221, 229], "ζ = 3/8*": [42, 45, 64, 69, 74, 85, 85, 103, 111, 112, 118, 133, 172, 174, 185, 194, 200, 202, 214, 220, 227], "ζ = 1/2": [49, 57, 59, 59, 80, 85, 89, 99, 112, 112, 113, 133, 173, 175, 185, 194, 200, 201, 216, 218, 227]}}, "density_of_states": {"bin_width_cm-1": 20, "percent_of_modes": [0, 1, 5, 11, 14, 18, 8, 0, 11, 10, 19, 4]}, "mean_frequency_cm-1": 138, "mean_frequency_by_element_cm-1": {"Cr": 178, "Te": 108}, "debye_temperature_of_the_mean_frequency_K": 264, "widest_gap_cm-1": 33, "branch_groups": [{"branches": 12, "range_cm-1": [0, 134], "kinetic_energy_percent": {"Te": 87, "Cr": 13}}, {"branches": 9, "range_cm-1": [167, 233], "kinetic_energy_percent": {"Cr": 82, "Te": 18}}], "zero_point_energy_meV_per_atom": 25.6, "vibrational_free_energy_meV_per_atom": {"50 K": 25, "100 K": 20, "200 K": -3, "298 K": -37, "600 K": -186, "1000 K": -444}, "vibrational_entropy_J_per_K_mol_atoms": {"50 K": 4.9, "100 K": 14.4, "200 K": 28.8, "298 K": 38.1, "600 K": 55.2, "1000 K": 67.8}, "isochoric_heat_capacity_J_per_K_mol_atoms": {"50 K": 9.4, "100 K": 17.9, "200 K": 22.8, "298 K": 23.9, "600 K": 24.7, "1000 K": 24.8}, "isochoric_specific_heat_at_298_K_J_per_g_K": 0.251, "mean_on_site_force_constant_N_per_m": {"Cr": 104, "Te": 100}, "rms_displacement_along_one_axis_at_298_K_Å": {"Cr": 0.094, "Te": 0.092}, "rms_displacement_along_one_axis_at_0_K_Å": {"Cr": 0.046, "Te": 0.038}, "rms_displacement_by_axis_at_298_K_Å": {"Cr": {"a": 0.094, "b": 0.095, "c": 0.093}, "Te": {"a": 0.096, "b": 0.091, "c": 0.089}}}, "measured": ["Measured on Cr0.4286Te0.5714 (alloy, C2/m): standard entropy 41.87 J/(mol K) (298.15 K, heat capacity measured from 5 to 350 K)."], "structure": {"cell": {"a": 14.118, "b": 3.978, "c": 6.936, "beta": 118.01}, "sites": [["Cr", "2a", 0, 0, 0], ["Cr", "4i", 0.2592, 0, 0.2778], ["Te", "4i", 0.1209, 0, 0.4532], ["Te", "4i", 0.367, 0, 0.0267]], "relaxed_in": "r²SCAN+rVV10", "starting_structure": "a calculated one from the Materials Project"}, "ground_state": {"method": "r²SCAN+rVV10", "program": "dft", "energy_above_hull_meV_per_atom": 0, "magnetic_order": "ferromagnetic"}, "notes_on_the_results": {"notes": ["The zone's boundary is listed only where a wave doubles the cell. The softest mode there has 77% of its kinetic energy on Te and 23% on Cr. Te moves furthest.", "The forces are those of its calculated ferromagnetic order at 0 K."]}, "run_times": {"this_property": ["r²SCAN+rVV10 single point, 135 runs (spin-polarised): from 25 s (7 atoms, 512 k-points) to 9.6 min (28 atoms, 128 k-points) on 16 vCPUs, summing to 7.6 h.", "phonopy, phonon spectrum and thermal properties from given force constants (7 atoms): 2 s on 4 vCPUs (Intel Xeon).", "phonopy, phonon density of states from given force constants (7 atoms): 1 s on 4 vCPUs (Intel Xeon).", "phonopy, phonon dispersion from given force constants (7 atoms): 1 s on 4 vCPUs (Intel Xeon).", "Together these used 122 vCPU-hours."]}}